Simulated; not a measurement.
{"material": "amorphous Ge₃₁In₁₈S₄₁Te₁₀", "family": "infrared chalcogenide glasses", "design": {"base": "S", "second": "Te", "second_percent": 10, "third": "Ge", "third_percent": 31, "fourth": "In", "fourth_percent": 18}, "nominal_atomic_percent": {"Ge": 31.0, "In": 18.0, "S": 41.0, "Te": 10.0}, "method": "A learned potential (a NEP) cooled 6 melts of about 100 atoms (starting temperature 1200 K) at 0.7 K/ps, under 0.3 GPa, and another, PET-MAD, annealed them. r²SCAN+rVV10 then relaxed each glass's atoms and volume at 0 K. The melts were cooled under a load, which was chosen to bring six trial glasses near their measured densities. So fast a quench leaves more disorder than a real glass has, and the composition may really crystallise or unmix. VASP then calculated the cells in r²SCAN+rVV10 at one k-point, without spin. A cell counts as relaxed if no force is over 0.15 eV/Å. A learned potential proposes how the ions follow a strain or a field, and directions in which it slides are pinned. That can leave one cell's modulus a fifth too high. The moduli are Voigt's averages, an upper bound. Neighbours are counted within 0.4 Å of the sum of their covalent radii but not across four-membered rings, and their means are over the atoms. The mean bond length averages each kind of bond's median. The formation energy is from the elements' crystals and molecules, whose runs had their own cutoff and k-meshes, with no correction. The electrons' responses are plain r²SCAN's. The spectrum is of independent electrons on a finer mesh, with the empty bands raised by HSE06's shift. Tauc's line is fitted where α is 100,000 to 400,000 per cm. The index is at 1550 nm, from that spectrum alone. The index leaves out the defects' absorption, below the Tauc gap or under 0.25 eV in r²SCAN. From that cut up to the foot of the range of Tauc's fit, or to 0.2 eV above the cut if that is higher, ε₂ is capped by a curve of Tauc's form, (1 − cut/E)², which is scaled to meet the spectrum there, so that ε₂ falls to zero with no step. That shape is a choice. The index's standard error holds the cut and the cap still. A nearly gapless cell's index can be a fifth from the others'.", "check_against_measurements": {"summary": "Against measurements on chalcogenide films and glasses, this method's mean error, and its root-mean-square error in a change, were: density 3% low and 4% (32 cases, and 1 with no value); Young's modulus 14% low and 20% (32 cases); index 7% high and 11% (18 cases); dielectric constant κ 4% high and 24% (8 cases, and 2 with no value); Tauc gap 22% low and 29% (27 cases). Over amorphous materials of all sorts, they were 1% high and 2% for 50 bond lengths, and 1% high and 13% for 53 coordination numbers. Between like materials the Tauc gap did no better than predicting no change. There were too few cases to judge dielectric constant κ. No formation energy or thermal conductivity was compared. The check didn't have the cap on the spectrum, so the errors with that are untested.", "properties": {"density": {"bar": "met", "least_change_taken_as_resolved": "10%"}, "Young's modulus": {"bar": "missed, with an error in a change of 20%, against a bar of 13% and 44% for predicting no change", "least_change_taken_as_resolved": "22%"}, "refractive index": {"bar": "missed, with an error in a change of 11%, against a bar of 3.5% and 22% for predicting no change", "least_change_taken_as_resolved": "13%"}, "mean bond length": {"bar": "missed, with an error in a change of 2.7% among films, against a bar of 2% and 22% for predicting no change", "least_change_taken_as_resolved": "4%"}, "mean coordination number": {"bar": "missed, with an error in a change of 13% (15% among films), against a bar of 10% and 69% for predicting no change", "least_change_taken_as_resolved": "17%"}}, "failed": {"Tauc gap, between like materials": "an error in a change of 29%, against a bar of 9% and 24% for predicting no change"}}, "density_g_per_cm3": {"mean": 4.537, "standard_error": 0.02, "cells": 6}, "youngs_modulus_gpa": null, "refractive_index": {"mean": 3.446, "standard_error": 0.047, "cells": 4}, "static_dielectric_constant": {"mean": 23.649, "standard_error": 1.449, "cells": 4}, "tauc_gap_ev": {"mean": 0.744, "standard_error": 0.054, "cells": 4}, "mean_coordination": {"mean": 3.227, "standard_error": 0.04, "cells": 6}, "mean_bond_length_angstrom": {"mean": 2.542, "standard_error": 0.006, "cells": 6}, "formation_energy_ev_per_atom": {"mean": -0.277, "standard_error": 0.005, "cells": 6}, "reuss_lower_bound_on_youngs_modulus_gpa": null, "neighbours": {"Ge": {"Ge": {"number": 0.935, "median_distance_angstrom": 2.559}, "In": {"number": 0.177, "median_distance_angstrom": 2.728}, "S": {"number": 1.898, "median_distance_angstrom": 2.363}, "Te": {"number": 0.478, "median_distance_angstrom": 2.729}}, "In": {"Ge": {"number": 0.306, "median_distance_angstrom": 2.728}, "S": {"number": 3.074, "median_distance_angstrom": 2.591}, "Te": {"number": 0.676, "median_distance_angstrom": 2.849}}, "S": {"Ge": {"number": 1.435, "median_distance_angstrom": 2.363}, "In": {"number": 1.35, "median_distance_angstrom": 2.591}}, "Te": {"Ge": {"number": 1.483, "median_distance_angstrom": 2.729}, "In": {"number": 1.217, "median_distance_angstrom": 2.849}}}, "spectrum": {"note": "Near and below the gap it includes the defect states that so fast a quench leaves. There one cell's transition can dominate, and so coarse a mesh can exaggerate it. Points that those lowest transitions dominate are left out.", "photon_energy_ev": [0.2, 1.2, 1.7, 2.2, 2.7, 3.2, 3.7], "epsilon_2": [0.0, 3.322, 5.074, 6.925, 7.958, 8.953, 10.253]}, "each_cells_hse06_gap_between_levels_at_gamma_ev": [0.685, 0.702, 0.921, 0.645], "hse06_shift_of_the_spectrum_ev": 0.352, "each_cells_refractive_index": [3.421, 3.367, 3.58, 3.414], "notes_on_the_results": {"why_null": "Values of youngs_modulus_gpa and reuss_lower_bound_on_youngs_modulus_gpa that aren't known to be sound are left out.", "remarks": ["HSE06's highest filled and lowest empty levels at Γ may be a defect's.", "HSE06's shift is how much further apart it puts the six levels on each side of the gap, on average, than r²SCAN does.", "Tauc's line is fitted to the cells' mean r²SCAN spectrum of independent electrons, raised by HSE06's shift, where α is 100,000 to 400,000 cm⁻¹.", "The cells that have a spectrum have a mean density of 4.524 g/cm³.", "These cells' mean spectrum absorbs at the index's wavelength (α is about 30,000 cm⁻¹, before any cap), so that figure is the real part.", "The index depends on the place and the shape of its cut. With a linear ramp from 0.2 eV below the cut to 0.2 eV above it, in place of the cap, it would be 3.663."]}, "run_times": ["melt and quench on a learned NEP in LAMMPS, and an anneal on PET-MAD-S 1.6, 6 runs (100 atoms): 1,220 to 1,262 s each on 4 vCPUs (AMD EPYC).", "r²SCAN+rVV10 relaxation in VASP, 6 runs (100 atoms): 343 to 849 s each on 16 vCPUs (AMD EPYC).", "r²SCAN response to a field in VASP, 4 runs (100 atoms): 1,735 to 3,327 s each on 16 vCPUs (AMD EPYC, Intel Xeon).", "r²SCAN+rVV10 force constants in VASP, 4 runs (100 atoms): 420 to 1,093 s each on 16 vCPUs (AMD EPYC, Intel Xeon).", "r²SCAN+rVV10 elastic constants in VASP, 6 runs (100 atoms): 592 to 1,125 s each on 16 vCPUs (AMD EPYC, Intel Xeon).", "HSE06 levels in VASP, 4 runs (100 atoms): 164 to 282 s each on 16 vCPUs (AMD EPYC).", "r²SCAN optical spectrum in VASP, 4 runs (100 atoms): 304 to 603 s each on 16 vCPUs (AMD EPYC, Intel Xeon)."]}